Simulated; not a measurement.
{"formula": "AgAsSe2", "space_group": "R-3", "property": "relaxed structure and formation energy", "method": {"name": "r²SCAN+rVV10", "program": "dft"}, "notes": ["A learned potential took the relaxation's first steps, and DFT finished it. No distortion of lower symmetry was looked for, except any that an order of spins or orbitals brings, so the crystal may be unstable against one.", "The hull is built from a list of measured and predicted phases of these elements, in the same method. Most of those were relaxed by a learned potential and then loosely by DFT, which in a few left the potential's cell as it was.", "In our tests the cohesive energies of 22 transition metals missed by 0.4 eV per atom on average, and a compound carries its elements' errors in proportion.", "A label such as Se1 counts that element's sites, in the structure's order.", "The formation energy is relative to fcc Ag, grey As and trigonal Se.", "r²SCAN+rVV10 puts Cu's and Ag's filled d levels too high, so such a compound's gap is typically 0.6 to 1.1 eV too narrow, and can close."], "caution": "Some of these results are doubtful; see the notes after them.", "values": {"formation_energy_eV_per_atom": -0.141, "energy_above_hull_meV_per_atom": 0, "cohesive_energy_eV_per_atom": 3.05, "band_gap_eV": 1.11, "gap_is_direct": false, "least_direct_gap_eV": 1.23, "density_g_per_cm3": 5.92, "volume_Å3_per_atom": 23.87, "magnetic_order": "none", "dimensions_of_bonding": 3, "is_polar": false, "nearest_neighbours_Å": {"As–Se": 2.39, "Ag–Se": 2.68}, "neighbours": {"Ag": "6 Se at 2.68 to 3.29 Å [AgSe₆ octahedron, uneven bonds, angles 72 to 111°]", "As": "3 Se (1 at 2.39, 1 at 2.43 and 1 at 2.46 Å) [AsSe₃ trigonal pyramid]", "Se1": "1 As at 2.39 Å and 3 Ag (2 at 2.68 and 1 at 2.83 Å)", "Se2": "2 As at 2.43 and 2.46 Å (98° apart) and 3 Ag (1 at 2.72, 1 at 3.16 and 1 at 3.29 Å)"}, "shortest_distances_of_other_pairs_Å": {"Ag–Ag": 3.77}, "lowest_mixture_of_other_formulas": [{"formula": "Ag3AsSe3", "space_group": "Pnma", "share_of_atoms": 0.583, "formation_energy_eV_per_atom": -0.136}, {"formula": "As2Se3", "space_group": "P2_1/c", "share_of_atoms": 0.417, "formation_energy_eV_per_atom": -0.137, "structure_is_from": "the Materials Project"}], "energy_above_that_mixture_meV_per_atom": -5}, "measured": ["Measured on AgAsSe2 (rocksalt (B1), Fm-3m): band gap 0.9 eV.", "Measured on AgAsSe2 (phase not stated): formation enthalpy -54.4 kJ/mol, or -0.141 eV/atom (298 K, EMF).", "Measured on AgAsSe2 (phase not stated): formation enthalpy -54.4 kJ/mol (298 K, EMF).", "Measured on AgAsSe2 (R-3m): volume 22.54 Å³/atom (diffraction)."], "structure": {"cell": {"a": 14.504, "c": 9.435}, "sites": [["Ag", "18f", -0.0002, 0.4159, 0.3249], ["As", "18f", 0.0458, 0.1638, 0.3093], ["Se", "18f", 0.0199, 0.4394, 0.829], ["Se", "18f", 0.0441, 0.1625, 0.8199]], "relaxed_in": "r²SCAN+rVV10", "before_relaxation": {"source": "a calculated one from the Alexandria database", "space_group": "R-3", "cell": {"a": 14.516, "c": 10.222}, "sites": [["Ag", "18f", 0.006, 0.415, 0.3225], ["As", "18f", 0.0467, 0.1679, 0.2918], ["Se", "18f", 0.0148, 0.4366, 0.8209], ["Se", "18f", 0.0451, 0.167, 0.824]]}}, "notes_on_the_results": {"notes": ["Through its 6 Se, Ag shares edges with 5 Ag and 2 As, and corners with 2 Ag (Ag–Se–Ag 147°) and 5 As. Through its 3 Se, As shares edges with 2 Ag, and corners with 5 Ag and 2 As (As–Se–As 98°).", "Another structure of this formula, a measured one (COD 1509200) in space group R-3m, lies 42 meV per atom above the crystal.", "Not all of this formula's structures in our list were calculated, and another may lie nearer to the crystal in energy than the one that is 42 meV per atom higher.", "No moments survive from a start with parallel spins.", "The band gap is indirect, from a point near k = (0.8, −0.47, 0.07) to a point near k = (0.97, −0.03, 0.07). At their nearest, the two edges' k-points lie 0.24 Å⁻¹ apart. The least direct gap lies at a point near k = (0.07, 0.9, 0.01). Here k is in the reciprocal axes of the conventional cell."], "on_the_method": {"known_error": "On compounds with a large volume per atom in our tests, it missed measured formation enthalpies by 0.06 eV per atom and volumes by 1.7% on average. Its competing phases and elements may have used any of our builds. Put on one zero, their energies agreed within 0.13 meV per atom in nine of ten, but about one magnetic run in fifty ended in another state."}}, "run_times": {"relaxation_and_ground_state": ["The learned potential PET-MAD, first guess at the structure, which DFT may not use (24 atoms): 14 s on 4 vCPUs (AMD EPYC).", "r²SCAN+rVV10 single point, 2 runs (24 atoms): 30 s (3×3×3 k-mesh, spin-polarised) and 33 s (80 k-points) on 16 vCPUs (Intel Xeon).", "r²SCAN+rVV10 relaxation, 2 runs (24 atoms, 3×3×3 k-mesh): 15 s (2 steps) and 34 s (8 steps) on 16 vCPUs (Intel Xeon).", "r²SCAN+rVV10 single point with band energies, 4 runs (24 atoms, 3×3×3 k-mesh): from 28 s (bands at 48 k-points) to 40 s (bands at 19 k-points) on 16 vCPUs (Intel Xeon), summing to 2.1 min.", "Together these used 65 vCPU-minutes."]}}